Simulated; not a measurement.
{"formula": "SrPb(OH)2Br2", "space_group": "Cm", "property": "refractive index and optical absorption", "method": {"name": "r²SCAN with spin–orbit coupling, by independent particles, with the shift that would give HSE06's gap without the coupling, and without excitons, local fields or phonons", "program": "dft", "known_error": "In our tests it missed 15 measured gaps of compounds of Tl, Pb or Bi by 0.4 eV on average, mostly too low, and eight refractive indices were 4% too high."}, "notes": ["Each transition is smeared by 0.1 eV, which limits how well an onset is placed.", "In our tests on five halides of Tl or Pb, HSE06's gap with the coupling was 0.4 to 1.0 eV narrower than the measured one.", "The remaining notes are on the crystal's structure and ground state.", "The gap in r²SCAN is typically 20 to 30% too narrow, by our tests.", "With spin–orbit coupling a gap in r²SCAN is usually too narrow, so it needn't be nearer the real one than the gap without."], "values": {"refractive_index_at_long_wavelengths": 1.96, "electronic_permittivity": 3.84, "refractive_index_at_589_nm": 2.03, "refractive_index_at_589_nm_by_polarisation": {"nearly perpendicular to the ab plane": 1.96, "along b": 2.02, "at 7° from a": 2.09}, "birefringence_at_long_wavelengths": 0.108, "birefringence_at_589_nm": 0.136, "abbe_number": 19, "onset_of_direct_absorption_at_1_per_μm_eV": 3.83, "onset_above_band_gap_eV": 0.09, "onset_of_direct_absorption_at_10_per_μm_eV": 4.25, "direct_absorption_at_589_nm_per_μm": 0, "efficiency_of_an_ideal_solar_cell_0.5_μm_thick_by_direct_absorption_percent": 0.2}, "structure": {"cell": {"a": 11.566, "b": 4.08, "c": 7.511, "beta": 118.02}, "sites": [["Sr", "2a", 0, 0, 0], ["Pb", "2a", 0.3495, 0, 0.4991], ["O", "2a", 0.3748, 0, 0.8259], ["O", "2a", 0.968, 0, 0.6447], ["H", "2a", 0.0389, 0, 0.6109], ["H", "2a", 0.2933, 0, 0.8321], ["Br", "2a", 0.5858, 0, 0.3902], ["Br", "2a", 0.7287, 0, 0.0396]], "relaxed_in": "r²SCAN", "starting_structure": "a calculated one from the Open Quantum Materials Database"}, "ground_state": {"method": "r²SCAN", "program": "dft", "energy_above_hull_meV_per_atom": 0, "magnetic_order": "none"}, "notes_on_the_results": {"notes": ["Every transition is moved up by 0.51 eV, which without the coupling would make the least direct gap 4.22 eV, as in HSE06. The coupling narrows r²SCAN's least direct gap by 0.38 eV, to 3.32 eV, which the shift makes 3.83 eV. It narrows r²SCAN's band gap by 0.45 eV, and the same change turns the 4.19 eV in HSE06 into 3.75 eV.", "Some polarisation reaches 1 per μm at 3.83 eV, and at 3.94 eV all of them do, a spread of 0.11 eV. The first polarisation lies at 9° from a and the last along b, 90° apart.", "Up to 11 eV, the mean ε₂, smoothed by 0.1 eV, has peaks of 3.4 at 4.9 eV, 3.9 at 6.1 eV and 4.5 at 8.5 eV.", "Without the coupling, by the same functional and shift, absorption would reach 1 per μm at 4.22 eV, which is 0.03 eV above its band gap of 4.19 eV; the spread between polarisations would be 0.53 eV; the index at 589 nm would be 1.99; the Abbe number would be 22.6; a film's efficiency would be 0.0%."]}, "run_times": {"this_property": ["r²SCAN single point, 2 runs (8 atoms): 8 s (60 k-points) and 16 s (240 k-points) on 4 vCPUs (AMD EPYC).", "HSE06 single point with band energies (8 atoms, 36 k-points, bands at 3 k-points): 7 s on 16 vCPUs (AMD EPYC).", "r²SCAN+SOC single point with band energies (8 atoms, 60 k-points, with a search for the band edges over many further k-points): 10 s on 16 vCPUs (AMD EPYC).", "r²SCAN+SOC single point with independent-particle optics (8 atoms, 180 k-points, 4,860-point k-mesh for the optics, 124 bands): 9.1 min on 16 vCPUs (Intel Xeon).", "r²SCAN single point with independent-particle optics (8 atoms, 180 k-points, 4,860-point k-mesh for the optics, 62 bands): 74 s on 16 vCPUs (AMD EPYC).", "r²SCAN single point with independent-particle optics (8 atoms, 108 k-points, 62 bands, k·p interpolation between the k-points): 46 s on 4 vCPUs (AMD EPYC).", "Together these used 2.9 vCPU-hours."]}}